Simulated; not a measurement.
{"formula": "Na2BiAuCl6", "space_group": "P1", "property": "Mössbauer parameters", "of": {"nucleus": "197Au"}, "method": {"name": "r²SCAN+rVV10", "program": "dft", "known_error": "Those of linear gold(I) were 11 to 38% too small, and those of square-planar gold(III) up to 1.9 mm/s off, most of all where the measured one is near zero."}, "notes": ["Spin–orbit coupling is left out, which can move the gradients at and beside Bi and Au. In our tests it moved some heavy elements' by next to nothing, and Bi's in Bi₂Se₃ by over half.", "The remaining notes are on the crystal's structure and ground state.", "Without spin–orbit coupling, the gap in r²SCAN+rVV10 of a compound of Pb, Bi or Po can be far wider than the real one, as it is in PbTe and Bi₂Te₃.", "With spin–orbit coupling a gap in r²SCAN+rVV10 is usually too narrow, so it needn't be nearer the real one than the gap without."], "values": {"sites": {"Au": {"isomer_shift_mm_per_s": null, "quadrupole_splitting_mm_per_s": -3.73, "Vzz_1e21_V_per_m2": -34.8, "asymmetry": 0.24, "Vzz_axis": "towards a neighbouring Cl"}}}, "structure": {"cell": {"a": 6.929, "b": 6.982, "c": 7.379, "alpha": 90.9, "beta": 115.04, "gamma": 120.85}, "sites": [["Na", "1a", 0, 0, 0], ["Na", "1a", 0.0547, 0.5031, 0.5533], ["Bi", "1a", 0.6501, 0.3057, 0.9512], ["Au", "1a", 0.6451, 0.8833, 0.2548], ["Cl", "1a", 0.1252, 0.4074, 0.2228], ["Cl", "1a", 0.1763, 0.224, 0.7461], ["Cl", "1a", 0.4974, 0.111, 0.2595], ["Cl", "1a", 0.5303, 0.9276, 0.7269], ["Cl", "1a", 0.8255, 0.5827, 0.7461], ["Cl", "1a", 0.8651, 0.7234, 0.261]], "relaxed_in": "r²SCAN+rVV10", "starting_structure": "a calculated one from the Alexandria database"}, "ground_state": {"method": "r²SCAN+rVV10", "program": "dft", "energy_above_hull_meV_per_atom": 53, "magnetic_order": "none"}, "notes_on_the_results": {"notes": ["The parameters are for atoms at rest. Velocities are for the γ ray of 77.3 keV. The splitting has the sign of eQVzz, for the ground level's tabulated quadrupole moment Q of +547 mb (Stone, IAEA, INDC(NDS)-0833, 2021).", "At Au the isomer shift comes out as −0.73 mm/s.", "By Löwdin's projections in the DFT code, Au's d orbitals hold 9.72 electrons, and dxy + dx²−y² − (dxz + dyz)/2 − dz² is +0.24, with z along the axis of Vzz. These counts move charge from anions to cations, so they compare only between sites with like neighbours, and to about 0.03 electron. A positive imbalance makes Vzz more positive, but uneven p orbitals, which aren't counted, often outweigh it.", "The isomer shift is against a source in Pt, from the density at the nucleus by a straight line that is fitted to the measured shifts of 12 sites. It misses those by nearly a fifth of their range, so the shift isn't given as a value."]}, "run_times": {"this_property": ["r²SCAN+rVV10 single point with electric field gradients (10 atoms, 168 k-points): 34 s on 4 vCPUs (Intel Xeon).", "r²SCAN+rVV10 single point (10 atoms, 168 k-points): 23 s on 16 vCPUs (Intel Xeon).", "Together these used 8.4 vCPU-minutes."]}}